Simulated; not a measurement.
{"material": "amorphous Al₅₃Si₂₉B₁₈ oxide", "family": "silicate glasses and oxynitrides", "design": {"base": "Al", "second": "Si", "second_percent": 29, "third": "B", "third_percent": 18, "fourth": null, "fourth_percent": 0, "nitrogen": 0}, "nominal_atomic_percent": {"Al": 20.04, "B": 6.81, "O": 62.19, "Si": 10.96}, "method": "One cell of this glass, which learned potentials quenched from the melt and DFT then relaxed. One cell's values scatter about the glass's. Springs kept the hot anions from pairing. So fast a quench leaves more disorder than a real glass has, and the composition may really crystallise or unmix. VASP then calculated the cells in r²SCAN+rVV10 at one k-point, without spin. A learned potential proposes how the ions follow a strain or a field, and directions in which it slides are pinned. That can leave one cell's modulus a fifth too high. The moduli are Voigt's averages, an upper bound. Neighbours are counted within 1.32 times the cation's usual distance to its three nearest anions, and their means are over the cations. The mean bond length averages each kind of bond's median. The formation energy is from the elements' crystals and molecules, with no correction. The electrons' responses are plain r²SCAN's. The spectrum is of independent electrons on a finer mesh, with the empty bands raised by HSE06's shift. Tauc's line is fitted where α is 30,000 to 200,000 per cm, and no gap is given where it ends well below the cells' lowest transitions. The index is at 633 nm, from ε∞ in a finite field, with that spectrum's dispersion.", "check_against_measurements": {"summary": "Against measurements on dense films and bulk glasses of oxides and oxynitrides, this method's mean error, and its root-mean-square error in a change, were: density 1% low and 5% (45 cases); Young's modulus 18% low and 21% (29 cases); index 1% high and 3% (34 cases); dielectric constant κ 3% low and 37% (76 cases); Tauc gap 13% low and 23% (31 cases, and 1 with no value). Over amorphous materials of all sorts, they were 1% high and 2% for 50 bond lengths, and 1% high and 13% for 53 coordination numbers. No formation energy or thermal conductivity was compared.", "properties": {"density": {"bar": "met", "least_change_taken_as_resolved": "12%"}, "Young's modulus": {"bar": "missed, with an error in a change of 21% (23% among films), against a bar of 11% and 64% for predicting no change", "least_change_taken_as_resolved": "26%"}, "refractive index": {"bar": "missed, with an error in a change of 4.1% among films, against a bar of 3.5% and 19% for predicting no change", "least_change_taken_as_resolved": "7%"}, "dielectric constant κ": {"bar": "missed, with an error in a change of 37% (45% among films), against a bar of 15% and 90% for predicting no change", "least_change_taken_as_resolved": "57%"}, "Tauc gap": {"bar": "missed, with an error in a change of 23%, against a bar of 9% and 39% for predicting no change", "least_change_taken_as_resolved": "26%"}, "mean bond length": {"bar": "missed, with an error in a change of 2.7% among films, against a bar of 2% and 22% for predicting no change", "least_change_taken_as_resolved": "4%"}, "mean coordination number": {"bar": "missed, with an error in a change of 13% (15% among films), against a bar of 10% and 69% for predicting no change", "least_change_taken_as_resolved": "17%"}}}, "atoms_in_the_cell": {"Al": 19, "B": 7, "O": 61, "Si": 11}, "density_g_per_cm3": 2.716, "youngs_modulus_gpa": 93.563, "mean_coordination": 4.081, "mean_bond_length_angstrom": 1.693, "formation_energy_ev_per_atom": -2.949, "bulk_modulus_gpa": 61.652, "shear_modulus_gpa": 37.513, "failures": [], "structure_from_the_learned_potential": {"cubic_cell_side_angstrom": 10.489, "positions_angstrom": {"Al": [[0.604, 7.719, 9.829], [1.493, 10.212, 7.884], [7.44, 8.883, 8.122], [5.937, 8.344, 5.722], [5.424, 7.165, 2.812], [6.781, 0.379, 3.076], [1.658, 4.724, 9.682], [8.335, 1.184, 9.556], [9.554, 0.454, 3.755], [5.394, 2.885, 2.393], [3.545, 3.309, 4.369], [6.775, 8.953, 0.372], [3.746, 1.254, 6.777], [5.73, 4.681, 4.818], [0.422, 7.186, 6.547], [9.036, 5.717, 3.952], [2.096, 3.237, 1.496], [0.871, 0.009, 10.474], [4.301, 3.875, 7.68]], "B": [[6.761, 3.792, 9.417], [2.951, 1.97, 9.49], [9.864, 5.578, 8.358], [8.791, 0.41, 7.176], [8.143, 2.667, 2.13], [10.169, 1.907, 1.067], [3.33, 9.318, 2.59]], "O": [[5.819, 3.978, 8.459], [7.983, 1.062, 6.204], [2.894, 1.793, 5.27], [9.295, 1.199, 8.135], [3.29, 10.115, 7.291], [9.76, 0.867, 0.241], [0.095, 4.625, 8.935], [0.262, 1.543, 4.304], [10.383, 6.903, 8.243], [6.974, 7.35, 6.854], [3.312, 10.473, 1.814], [4.091, 1.54, 10.278], [2.015, 4.128, 4.077], [7.353, 2.605, 9.713], [9.333, 6.986, 5.723], [4.37, 4.316, 5.96], [1.278, 4.802, 1.065], [5.191, 9.61, 0.184], [10.186, 9.618, 2.81], [6.231, 9.673, 6.889], [4.781, 6.306, 10.015], [5.887, 0.259, 4.564], [9.938, 4.596, 4.882], [7.573, 10.048, 9.62], [7.078, 4.959, 10.177], [0.58, 9.332, 9.08], [7.03, 7.679, 9.497], [9.517, 5.083, 2.408], [7.398, 5.341, 5.208], [5.635, 1.145, 1.892], [10.058, 6.753, 0.347], [2.38, 3.146, 10.171], [0.924, 0.643, 6.596], [7.038, 3.406, 2.079], [1.608, 8.497, 6.711], [2.194, 9.095, 3.328], [6.491, 8.015, 4.075], [8.203, 1.483, 2.95], [1.066, 3.25, 6.301], [3.138, 5.021, 8.47], [5.361, 3.069, 4.13], [5.408, 1.648, 6.699], [8.642, 5.371, 7.715], [4.22, 8.197, 5.581], [7.338, 9.435, 2.061], [8.712, 7.261, 3.182], [8.257, 9.848, 4.316], [0.831, 7.023, 2.592], [3.619, 3.092, 2.368], [5.149, 5.643, 3.508], [3.353, 2.37, 8.096], [2.093, 6.668, 9.844], [9.266, 2.851, 1.38], [1.43, 5.9, 6.022], [8.818, 9.526, 7.235], [3.78, 7.678, 8.042], [0.978, 1.825, 1.441], [6.413, 7.156, 1.282], [1.155, 8.959, 0.851], [1.96, 0.858, 9.349], [4.336, 8.454, 2.557]], "Si": [[6.437, 0.629, 6.045], [7.922, 8.571, 3.392], [8.088, 6.214, 6.445], [3.242, 8.533, 6.775], [3.514, 6.497, 9.071], [4.534, 0.406, 0.826], [0.104, 5.903, 1.604], [6.371, 6.382, 10.317], [1.189, 1.814, 5.577], [0.985, 4.539, 5.286], [0.912, 8.638, 2.454]]}}, "structure_relaxed_by_dft": {"cubic_cell_side_angstrom": 10.463, "positions_angstrom": {"Al": [[0.593, 7.707, 9.822], [1.468, 10.19, 7.866], [7.421, 8.856, 8.093], [5.912, 8.335, 5.695], [5.412, 7.135, 2.798], [6.767, 0.387, 3.067], [1.65, 4.714, 9.66], [8.323, 1.169, 9.526], [9.526, 0.469, 3.737], [5.38, 2.887, 2.383], [3.54, 3.303, 4.355], [6.761, 8.93, 0.361], [3.737, 1.251, 6.749], [5.726, 4.655, 4.8], [0.402, 7.182, 6.551], [9.001, 5.701, 3.96], [2.093, 3.222, 1.48], [0.883, 0.02, 0.01], [4.29, 3.871, 7.651]], "B": [[6.753, 3.774, 9.381], [2.944, 1.971, 9.453], [9.819, 5.559, 8.354], [8.793, 0.401, 7.147], [8.125, 2.686, 2.114], [10.143, 1.895, 1.059], [3.329, 9.295, 2.594]], "O": [[5.811, 3.982, 8.422], [7.973, 1.064, 6.181], [2.886, 1.789, 5.245], [9.298, 1.187, 8.111], [3.28, 10.097, 7.276], [9.722, 0.848, 0.245], [0.086, 4.607, 8.921], [0.252, 1.568, 4.277], [10.337, 6.892, 8.242], [6.932, 7.33, 6.832], [3.31, 10.452, 1.813], [4.087, 1.543, 10.242], [2.016, 4.133, 4.084], [7.335, 2.58, 9.674], [9.299, 6.97, 5.712], [4.355, 4.309, 5.932], [1.261, 4.779, 1.066], [5.176, 9.582, 0.165], [10.167, 9.599, 2.814], [6.219, 9.655, 6.875], [4.766, 6.286, 10.02], [5.864, 0.244, 4.55], [9.914, 4.59, 4.892], [7.565, 10.011, 9.582], [7.074, 4.938, 10.152], [0.575, 9.316, 9.078], [7.012, 7.651, 9.456], [9.472, 5.056, 2.418], [7.38, 5.316, 5.19], [5.629, 1.149, 1.878], [10.017, 6.741, 0.363], [2.381, 3.146, 10.141], [0.91, 0.625, 6.552], [7.014, 3.416, 2.061], [1.593, 8.483, 6.722], [2.195, 9.076, 3.345], [6.474, 7.983, 4.057], [8.182, 1.5, 2.942], [1.069, 3.242, 6.305], [3.136, 5.011, 8.449], [5.358, 3.038, 4.125], [5.397, 1.661, 6.677], [8.598, 5.356, 7.707], [4.198, 8.177, 5.559], [7.317, 9.418, 2.044], [8.712, 7.249, 3.182], [8.227, 9.835, 4.293], [0.839, 6.993, 2.602], [3.61, 3.095, 2.359], [5.16, 5.598, 3.47], [3.345, 2.371, 8.062], [2.078, 6.65, 9.825], [9.255, 2.851, 1.369], [1.421, 5.899, 6.041], [8.81, 9.485, 7.202], [3.78, 7.663, 8.03], [0.989, 1.791, 1.416], [6.412, 7.141, 1.281], [1.17, 8.93, 0.862], [1.951, 0.861, 9.319], [4.326, 8.419, 2.544]], "Si": [[6.423, 0.637, 6.026], [7.903, 8.549, 3.374], [8.052, 6.196, 6.434], [3.23, 8.515, 6.763], [3.507, 6.484, 9.062], [4.53, 0.41, 0.815], [0.09, 5.878, 1.618], [6.367, 6.361, 10.293], [1.181, 1.815, 5.554], [0.988, 4.538, 5.295], [0.918, 8.611, 2.464]]}}, "run_times": ["melt and quench on the learned potential PET-MAD-S 1.6 (with VASP's single points, to correct its pressure), 6 runs (98 to 103 atoms): 3,100 to 7,082 s each on 4 vCPUs (AMD EPYC, Intel Xeon).", "r²SCAN+rVV10 relaxation in VASP, 6 runs (98 to 103 atoms): 155 to 486 s each on 16 vCPUs (AMD EPYC, Intel Xeon).", "r²SCAN response to a field in VASP, 4 runs (98 to 103 atoms): 475 to 1,154 s each on 16 vCPUs (AMD EPYC).", "r²SCAN+rVV10 force constants in VASP, 4 runs (98 to 103 atoms): 393 to 675 s each on 16 vCPUs (AMD EPYC).", "r²SCAN+rVV10 elastic constants in VASP, 6 runs (98 to 103 atoms): 535 to 1,048 s each on 16 vCPUs (AMD EPYC).", "HSE06 levels in VASP, 4 runs (98 to 103 atoms): 88 to 152 s each on 16 vCPUs (AMD EPYC, Intel Xeon).", "r²SCAN optical spectrum in VASP, 4 runs (98 to 103 atoms): 344 to 495 s each on 16 vCPUs (AMD EPYC, Intel Xeon)."]}